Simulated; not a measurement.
{"formula": "CrCuGa2", "space_group": "P4/mmm", "property": "plasma frequency and Fermi velocity", "method": {"name": "r²SCAN", "program": "The DFT code and BoltzTraP2 26.3.1", "known_error": "In our tests on 28 metals, its plasma frequencies missed the measured ones by 13% in the median and were mostly too high, most of all in the magnets Fe and FeSn, at 1.7 and 2.6 times the measured."}, "notes": ["BoltzTraP2 interpolated the bands from 283 irreducible k-points. The sums over the Fermi surface are at 300 K, without spin–orbit coupling, averaged over magnetic domains. The plasma frequency is Drude's, unscreened. All electrons are taken to have one mean free path λ, which isn't calculated. Correlations that make electrons heavier are left out.", "These are the figures of the magnetic order that is given, and can change much with that order.", "The remaining notes are on the crystal's structure and ground state.", "r²SCAN puts the magnetic metals Cr, Fe and Co too low in energy beside many of their compounds, so one that has been made can seem unstable, most of all where that element is among its competing phases.", "r²SCAN can give a metal moments that are too large, or that the real one lacks, and can choose the wrong order."], "caution": "The crystal's structure or ground state is in some doubt; see the notes after the results.", "values": {"plasma_frequency_eV": 4.25, "rms_fermi_velocity_1e5_m_per_s": 5.37, "resistivity_times_mean_free_path_1e-16_ohm_m2": 15.8, "lowest_plasma_frequency_eV": 4.06, "highest_plasma_frequency_eV": 4.34, "resistivity_times_mean_free_path_along_best_axis_1e-16_ohm_m2": 15.2, "resistivity_times_mean_free_path_along_worst_axis_1e-16_ohm_m2": 17.1}, "structure": {"cell": {"a": 3.859, "c": 3.699}, "sites": [["Cr", "1a", 0, 0, 0], ["Cu", "1c", 0.5, 0.5, 0], ["Ga", "2e", 0, 0.5, 0.5]], "relaxed_in": "r²SCAN", "starting_structure": "a calculated one from the Alexandria database"}, "ground_state": {"method": "r²SCAN", "program": "dft", "energy_above_hull_meV_per_atom": 49, "magnetic_order": "antiferromagnetic"}, "notes_on_the_results": {"notes": ["The plasma frequency is 4.34 eV in the ab plane and 4.06 along c, with a root mean square of 4.25. On their own k-mesh, these sums have 0.33 states per eV and atom at the Fermi level.", "The resistivity times λ is 15.2 × 10⁻¹⁶ Ω m² in the ab plane and 17.1 along c, with a harmonic mean of 15.8.", "The remaining notes are on the crystal's structure and ground state.", "In its magnetic order, a distortion strains the crystal by up to 0.3%, which is averaged out in the structure that is given."]}, "run_times": {"this_property": ["r²SCAN single point with band energies, 3 runs (8 atoms, 2,000 k-points, spin-polarised): from 27 s (bands at 124 k-points) to 44 s (bands at 283 k-points) on 16 vCPUs (Intel Xeon), summing to 1.8 min.", "BoltzTraP2, band interpolation and Boltzmann transport, 2 runs (8 atoms, 10 bands): 6 s (124 irreducible k-points) and 7 s (283 irreducible k-points) on 4 vCPUs (AMD EPYC).", "Together these used 29 vCPU-minutes."]}}